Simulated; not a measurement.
{"formula": "Ga4O3(BO3)2", "space_group": "C2/m", "property": "orbital make-up of the electronic states", "method": {"name": "r²SCAN, with Löwdin's projections of the states", "program": "our DFT code", "known_error": "In our tests on 61 crystals, our DFT code and VASP agreed within 0.05 eV on a centre and 1 point on a share nine times in ten, but another choice of orbitals often changes a share by 10 to 60% of itself, and typically moves a centre by 0.1 eV, or by 0.3 for an early metal's d and 0.7 for a metal's p."}, "notes": ["Our DFT code projects the states on free atoms' orbitals, made orthogonal by Löwdin's method, and our own script averages over energy, so counts and shares are approximate.", "A shell's centre is the mean energy of the middle 80% of its filled states, over all its element's atoms, and its marks are the means around their 10% and 90% points. Its count includes its share of the bonds, so a formally empty shell has one too.", "What a shell has below the lowest energy that is counted, as in the 2s bands of N, O and F, is left out, so its count can be short.", "Energies are from the valence-band top, and states are counted down to −12 eV, or −17 for Ga 4s. A shell may have gaps between its marks, so its centre is a mean and needn't be a level. Weight in a distant band can pull a mark far out, and the centre too.", "The shares of the highest filled and the lowest empty state are means over any states that are degenerate with them. Those within 0.3 eV can differ, since a flatter band nearby can outweigh that state.", "The remaining notes are on the crystal's structure and ground state.", "The gap in r²SCAN is typically 20 to 30% too narrow, by our tests."], "caution": "Some of these results are doubtful; see the notes after them.", "values": {"filled_shells": {"Ga 4s": {"electrons_per_atom": 0.5, "centre_eV": -6.0, "lower_mark_eV": -7.8, "upper_mark_eV": -3.1}, "Ga 4p": {"electrons_per_atom": 0.7, "centre_eV": -3.89, "lower_mark_eV": -6.6, "upper_mark_eV": -1.5}, "B 2p": {"electrons_per_atom": 1.0, "centre_eV": -4.25, "lower_mark_eV": -6.3, "upper_mark_eV": -2.5}, "O 2p": {"electrons_per_atom": 4.9, "centre_eV": -2.74, "lower_mark_eV": -6.3, "upper_mark_eV": -0.5}}, "shares_within_0.3_eV_of_the_valence_band_top_percent": {"O 2p": 95, "Ga 4p": 2, "the rest": 3}, "shares_within_0.3_eV_of_the_conduction_band_bottom_percent": {"Ga 4s": 47, "Ga 4p": 8, "O 2p": 5, "B 2p": 1, "the rest": 40}, "shares_of_the_highest_filled_state_percent": {"O 2p": 98, "the rest": 2}, "shares_of_the_lowest_empty_state_percent": {"Ga 4s": 52, "Ga 4p": 3, "O 2p": 3, "the rest": 42}}, "structure": {"cell": {"a": 15.751, "b": 5.639, "c": 11.114, "beta": 133.93}, "sites": [["Ga", "4e", 0.25, 0.25, 0], ["Ga", "4f", 0.25, 0.25, 0.5], ["Ga", "4i", 0.0034, 0, 0.2655], ["Ga", "4i", 0.1314, 0, 0.1353], ["B", "4i", 0.2901, 0, 0.79], ["B", "4i", 0.4971, 0, 0.2983], ["O", "4i", 0.0038, 0, 0.9008], ["O", "4i", 0.1558, 0, 0.8711], ["O", "4i", 0.211, 0, 0.3665], ["O", "4i", 0.2737, 0, 0.6497], ["O", "4i", 0.3762, 0, 0.1646], ["O", "8j", 0.0629, 0.291, 0.3708], ["O", "8j", 0.2004, 0.2851, 0.1397]], "relaxed_in": "r²SCAN", "starting_structure": "a calculated one from the Alexandria database"}, "ground_state": {"method": "r²SCAN", "program": "our DFT code", "energy_above_hull_meV_per_atom": 76, "magnetic_order": "none"}, "notes_on_the_results": {"notes": ["The rest of the states lies in shells that aren't named, such as most elements' outer s, or in no orbital, as between the atoms. At the conduction-band bottom it is so large that the named shells are a poor description.", "The remaining notes are on the crystal's structure and ground state.", "Another structure of this formula, one from the Materials Project in space group Cm, lies 45 meV per atom below the crystal."]}, "run_times": {"this_property": ["Our DFT code, r²SCAN single point with density of states (30 atoms, 5×5×5 k-mesh, 11×11×11 k-mesh for the density of states): 99 s on 16 vCPUs (AMD EPYC)."]}}